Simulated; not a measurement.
{"formula": "La2Ir3AgGe4", "space_group": "P-4m2", "property": "orbital make-up of the electronic states", "method": {"name": "r²SCAN, with Löwdin's projections of the states", "program": "our DFT code", "known_error": "In our tests on 61 crystals, our DFT code and VASP agreed within 0.05 eV on a centre and 1 point on a share nine times in ten, but another choice of orbitals often changes a share by 10 to 60% of itself, and typically moves a centre by 0.1 eV, or by 0.3 for an early metal's d and 0.7 for a metal's p."}, "notes": ["Our DFT code projects the states on free atoms' orbitals, made orthogonal by Löwdin's method, and our own script averages over energy, so counts and shares are approximate.", "A shell's centre is the mean energy of the middle 80% of its filled states, over all its element's atoms, and its marks are the means around their 10% and 90% points. Its count includes its share of the bonds, so a formally empty shell has one too.", "Energies are from the Fermi level, and states are counted down to −12 eV, or −17 for La 5d, Ge 4s and Ge 4p. A shell may have gaps between its marks, so its centre is a mean and needn't be a level. Weight in a distant band can pull a mark far out, and the centre too.", "Densities of states are of both spins, and are converged to about 5%, except beside narrow peaks and in dips. Those at the Fermi level are averaged over about 0.1 eV, so beside a steep edge they take in its tail.", "The rest of the states lies in shells that aren't named, such as most elements' outer s, or in no orbital, as between the atoms. Most metals' empty p shells aren't projected on, so their neighbours' counts and shares take in part of that weight.", "The d shell of La is wide enough to take in part of the neighbours' states, so its weight in the filled states and at the Fermi level can be too high.", "The f shell of La is empty in the free atom, so its count is mixed in from other states, and its weight in the filled states and at the Fermi level depends much on the projection.", "These states are calculated without spin–orbit coupling, which would split Ir 5d."], "structure": {"cell": {"a": 4.372, "c": 10.099}, "sites": [["La", "2g", 0, 0.5, 0.2603], ["Ir", "1a", 0, 0, 0], ["Ir", "2g", 0, 0.5, 0.6214], ["Ag", "1b", 0.5, 0.5, 0], ["Ge", "1c", 0.5, 0.5, 0.5], ["Ge", "1d", 0, 0, 0.5], ["Ge", "2g", 0, 0.5, 0.863]], "relaxed_in": "r²SCAN", "starting_structure": "a calculated one from the Alexandria database"}, "values": {"filled_shells": {"La 5d": {"electrons_per_atom": 2.1, "centre_eV": -2.7, "lower_mark_eV": -8.2, "upper_mark_eV": -0.3}, "La 4f": {"electrons_per_atom": 0.2, "centre_eV": -1.91, "lower_mark_eV": -5.4, "upper_mark_eV": -0.2}, "Ir 5d": {"electrons_per_atom": 8.1, "centre_eV": -2.74, "lower_mark_eV": -5.0, "upper_mark_eV": -1.0}, "Ag 4d": {"electrons_per_atom": 9.7, "centre_eV": -5.61, "lower_mark_eV": -6.3, "upper_mark_eV": -4.0}, "Ge 4s": {"electrons_per_atom": 1.4, "centre_eV": -9.14, "lower_mark_eV": -10.6, "upper_mark_eV": -3.8}, "Ge 4p": {"electrons_per_atom": 2.8, "centre_eV": -3.57, "lower_mark_eV": -6.7, "upper_mark_eV": -0.6}}, "states_at_the_fermi_level_per_eV_per_atom": 0.47, "mean_states_per_eV_per_atom_in_ranges_from_the_fermi_level": {"−1.5 to 0 eV": 0.61, "−0.3 to 0 eV": 0.62, "0 to 0.3 eV": 0.45, "0 to 1.5 eV": 0.4}, "shares_at_the_fermi_level_percent": {"Ge 4p": 31, "Ir 5d": 31, "La 5d": 25, "La 4f": 3, "Ge 4s": 2, "Ag 4d": 2, "the rest": 6}, "states_at_the_fermi_level_per_eV_per_atom_of_its_element": {"La 5d": 0.59, "La 4f": 0.068, "Ir 5d": 0.48, "Ag 4d": 0.083, "Ge 4s": 0.021, "Ge 4p": 0.36}}, "ground_state": {"method": "r²SCAN", "program": "our DFT code", "energy_above_hull_meV_per_atom": 61, "magnetic_order": "none"}, "notes_on_the_results": {"notes": ["Within 1.5 eV of the Fermi level the density of states, per eV and atom and averaged over about 0.1 eV, is highest (0.85) at −0.30 eV. It stays above half of that from −1.33 to +0.13 eV. Within 1.5 eV of the Fermi level it is lowest (0.28) at +1.40 eV."]}, "run_times": {"this_property": ["Our DFT code, r²SCAN single point with density of states (10 atoms, 256 k-points, 1,575-point k-mesh for the density of states): 37 s on 16 vCPUs (AMD EPYC)."]}}